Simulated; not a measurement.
{"formula": "CdAlNpO6", "space_group": "P-31c", "property": "band gap", "method": {"name": "HSE06, without phonons or spin–orbit coupling, but for the values that name the coupling", "program": "dft", "known_error": "In our three tests on gaps that end in an empty f level, HSE06 without spin–orbit coupling lay 0 to 1.1 eV above the measured optical gap."}, "notes": ["The change that spin–orbit coupling makes to the gap is from HSE06 made self-consistent with it."], "values": {"band_gap_eV": 2.62, "gap_type": "indirect", "valence_top_at": "M", "conduction_bottom_at": "Γ", "least_direct_gap_eV": 2.71, "least_direct_gap_at": "M", "band_gap_with_spin_orbit_eV": 2.42, "least_direct_gap_with_spin_orbit_eV": 2.49}, "structure": {"cell": {"a": 5.208, "c": 9.512}, "sites": [["Cd", "2b", 0, 0, 0], ["Al", "2c", "1/3", "2/3", 0.25], ["Np", "2d", "2/3", "1/3", 0.25], ["O", "12i", 0.0154, 0.3696, 0.1412]], "relaxed_in": "r²SCAN", "starting_structure": "a calculated one from the Alexandria database"}, "ground_state": {"method": "r²SCAN", "program": "dft", "energy_above_hull_meV_per_atom": 116, "band_gap_eV": 0.99, "band_gap_with_spin_orbit_eV": 0.84, "magnetic_order": "none"}, "run_times": {"this_property": ["HSE06 single point with band energies (18 atoms, 75 k-points, bands at 3 k-points): 44 s on 16 vCPUs (AMD EPYC).", "HSE06 single point (18 atoms, 32 k-points): 28 s on 16 vCPUs (Intel Xeon).", "HSE06+SOC single point (18 atoms, 32 k-points): 2.2 min on 16 vCPUs (AMD EPYC).", "Together these used 55 vCPU-minutes."]}}